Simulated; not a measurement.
{"formula": "ZnZrO3", "space_group": "R-3c", "property": "Seebeck coefficient against doping and temperature", "of": {"carriers": "holes"}, "method": {"name": "Boltzmann equation at a constant relaxation time, on HSE06's bands with spin–orbit coupling", "program": "The DFT code and BoltzTraP2 26.3.1", "known_error": "In our only tests with gaps over 1 eV in r²SCAN, on three oxides and TiCoSb, whose gaps reach 2.2 eV, it fell short of all 14 measured coefficients, typically by a third. Our tests had bands that were fitted to HSE06's levels at fewer k-points."}, "notes": ["Each mass is that of one parabolic band with as many holes and the same conductivity or Seebeck coefficient.", "The values without an axis are for grains of all orientations side by side.", "While one sign of carrier conducts, the coefficient depends on how the relaxation time changes with energy, and not on its length. The second set of values has scattering in proportion to the density of states, which in doped crystals missed measurements by more, nearly always falling short, and sometimes had the wrong sign.", "Doping only moves the Fermi level in the static crystal's bands, which is crude at 10²¹ per cm³. Phonon drag and polarons are left out, and whether the crystal can be so doped or so heated isn't calculated.", "The remaining notes are on the crystal's structure and ground state.", "The gap in r²SCAN is typically 20 to 30% too narrow, by our tests."], "caution": "Some of these results are doubtful; see the notes after them.", "values": {"net_doping_per_cm3": [1e+18, 1e+19, 1e+20, 1e+21], "seebeck_coefficient_microvolt_per_K": {"300 K": [673, 474, 280, 122], "600 K": [792, 594, 397, 215], "900 K": [856, 658, 460, 268]}, "seebeck_coefficient_with_scattering_by_density_of_states_microvolt_per_K": {"300 K": [611, 413, 216, 49], "600 K": [709, 511, 314, 135], "900 K": [776, 578, 380, 192]}, "seebeck_coefficient_by_axis_microvolt_per_K": {"a": {"300 K": [674, 476, 282, 124], "600 K": [794, 596, 399, 217], "900 K": [856, 658, 460, 268]}, "c": {"300 K": [664, 466, 272, 115], "600 K": [779, 581, 384, 203], "900 K": [854, 656, 458, 269]}}, "conductivity_over_relaxation_time_1e18_per_ohm_m_s": {"300 K": [0.017, 0.17, 1.6, 13], "600 K": [0.012, 0.12, 1.2, 11], "900 K": [0.01, 0.1, 1.0, 9.7]}, "conductivity_over_relaxation_time_by_axis_1e18_per_ohm_m_s": {"a": {"300 K": [0.021, 0.21, 2.0, 16], "600 K": [0.016, 0.16, 1.5, 14], "900 K": [0.013, 0.13, 1.3, 12]}, "c": {"300 K": [0.0084, 0.083, 0.81, 6.2], "600 K": [0.0056, 0.056, 0.55, 4.9], "900 K": [0.0045, 0.045, 0.44, 4.2]}}, "fermi_level_below_the_valence_band_top_eV": {"300 K": [-0.14, -0.08, -0.02, 0.07], "600 K": [-0.35, -0.23, -0.11, 0.02], "900 K": [-0.58, -0.4, -0.22, -0.04]}, "conductivity_mass_in_electron_masses": {"300 K": [1.7, 1.7, 1.7, 2.2], "600 K": [2.3, 2.3, 2.3, 2.5], "900 K": [2.8, 2.8, 2.8, 2.9]}, "seebeck_mass_in_electron_masses": {"300 K": [4.0, 4.0, 4.0, 4.6], "600 K": [5.0, 5.0, 5.1, 5.5], "900 K": [5.5, 5.5, 5.5, 5.7]}, "highest_power_factor_over_relaxation_time_1e10_W_per_m_K2_s": {"300 K": 20, "600 K": 52, "900 K": 70}, "doping_at_that_power_factor_per_cm3": {"300 K": 1e+21, "600 K": 1e+21, "900 K": 1e+21}, "seebeck_coefficient_at_that_power_factor_microvolt_per_K": {"300 K": 122, "600 K": 215, "900 K": 268}, "gap_of_these_bands_eV": 5.36}, "structure": {"cell": {"a": 5.346, "c": 14.573}, "sites": [["Zn", "6a", 0, 0, 0.25], ["Zr", "6b", 0, 0, 0], ["O", "18e", 0.3575, 0, 0.25]], "relaxed_in": "r²SCAN", "starting_structure": "a guess, made by putting other elements into a known structure and scaling its cell"}, "ground_state": {"method": "r²SCAN", "program": "dft", "energy_above_hull_meV_per_atom": 98, "magnetic_order": "none"}, "notes_on_the_results": {"notes": ["HSE06's levels were calculated at every k-point. A rough fit to them, from r²SCAN's bands, served only to choose the first of those k-points.", "The bands have a gap of 5.36 eV, against a gap of 4.22 eV in r²SCAN with spin–orbit coupling.", "Within 0.3 eV of their top, the valence bands have maxima at a point near k = (0, 0.04, 0.57) (2 valleys, shared by 2 bands), at Γ (one valley, 0.14 eV lower), at Γ (one valley, 0.17 eV lower), at the zone-boundary point k = (0, 0, 1.5) (one valley, 0.17 eV lower) and further off at other points. Here k is in the reciprocal axes of the conventional cell. Valleys with a barrier of under 15 meV between them count as one. Where two bands cross, the interpolation can make the crossing look like a valley.", "The sums count the calculated bands' states within 1.2 eV of the band edges, with BoltzTraP2's limit on the Fermi function's argument (fd._FD_XMAX) set to 60. For the second set, our script finds the mean squared velocity at each energy in bins of 0.005 meV, on up to eight randomly shifted k-meshes.", "BoltzTraP2 interpolated the bands from 103 k-points that symmetry leaves distinct, and misses further points near the edges by about 3 meV. As a check, the sums were repeated with those further points in the interpolation, with other random shifts. That changes the given tables of Seebeck coefficients and conductivities by 2% or less, with a coefficient's size taken as at least 86 μV/K and at most 500.", "The highest power factor is sought among the dopings of 10¹⁷ to 10²¹ per cm³ that give the coefficient the carriers' own sign, and leave the Fermi level within 0.5 eV of the gap. At 300, 600 and 900 K it is still rising at one of those limits."]}, "run_times": {"this_property": ["r²SCAN+SOC single point with band energies, 2 runs (10 atoms, 108 k-points): 10 s (bands at 44 k-points) and 21 s (bands at 74 k-points) on 16 vCPUs (Intel Xeon).", "r²SCAN+SOC single point with band energies, 2 runs (10 atoms, 108 k-points): 13 s (bands at 6 k-points) and 21 s (bands at 8 k-points) on 4 vCPUs (Intel Xeon).", "Gaussian-process model of a hybrid's correction to the bands, 3 runs: 1 s each on 4 vCPUs (AMD EPYC), summing to 3 s.", "HSE06+SOC single point with band energies, 2 runs (10 atoms, 3×3×3 k-mesh, light settings): 91 s (bands at 20 k-points) and 2.5 min (bands at 28 k-points) on 16 vCPUs (Intel Xeon).", "HSE06+SOC single point with band energies, 2 runs (10 atoms, 3×3×3 k-mesh, light settings): 35 s (bands at 5 k-points) and 3.9 min (bands at 122 k-points) on 16 vCPUs (Intel Xeon).", "BoltzTraP2, band interpolation and Boltzmann transport, 2 runs (10 atoms, 11 bands): 35 s (127 irreducible k-points) and 37 s (103 irreducible k-points) on 4 vCPUs (Intel Xeon).", "BoltzTraP2, band interpolation and search for valleys (10 atoms, 11 bands, 103 irreducible k-points): 5 s on 4 vCPUs (Intel Xeon).", "Together these used 2.5 vCPU-hours."]}}